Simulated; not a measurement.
{"formula": "Pd3Zn", "space_group": "I4/mmm", "property": "optical response and colour of a metal", "method": {"name": "r²SCAN", "program": "dft", "known_error": "In our tests on 21 metals, its reflectance near 633 nm missed the measured one by 4 percentage points in the median, but by 19 to 28 in copper, TiN and AuAl₂, and in an earlier test by 38 in VN."}, "notes": ["The spectrum is that of independent particles, without local fields or spin–orbit coupling. The free electrons' damping isn't calculated, but taken as 0.1 eV. The transitions between bands are smeared by 0.1 eV, and their lifetimes, which would smooth peaks and dips, are left out.", "A reflectance is a flat surface's at normal incidence, and the colour is that of its mirror reflection in daylight. They and ε are means over polarisations. The film is free-standing and has that mean ε, and the sunlight is AM1.5G. The sphere is far smaller than the wavelength, and a value for a range is a mean over photon energy.", "The lowest plasmon is taken as the first energy at which ε₁ rises through zero with an ε₂ under 2, or under 5 if that zero is sharp."], "values": {"unscreened_plasma_energy_of_free_electrons_eV": 4.43, "least_unscreened_plasma_energy_over_polarisations_eV": 3.95, "polarisation_of_plasmon_and_onset": "across c", "lowest_plasmon_eV": null, "interband_onset_eV": null, "reflectance_percent": {"450 nm": 59, "550 nm": 62, "633 nm": 63, "650 nm": 63}, "permittivity_at_633_nm": {"ε1": -6.9, "ε2": 25}, "interband_ε2": {"0.5 eV": 67, "0.75 eV": 38, "1 eV": 32, "1.25 eV": 29, "1.5 eV": 27, "2 eV": 23, "3 eV": 11, "5 eV": 5.3}, "plasmonic_quality_−ε1/ε2_at_633_nm": 0.28, "colour_CIELAB": {"L*": 83, "a*": 0, "b*": 3, "C*": 3}, "sunlight_absorbed_by_an_opaque_piece_percent": 37, "daylight_through_a_10_nm_film_percent": 21, "width_of_hyperbolic_range_eV": 0.0, "absorption_of_a_small_sphere_in_water_um2_per_um3": {"400 to 700 nm": 16, "700 to 1350 nm": 4.7}, "mean_interband_ε2_from_800_to_2500_nm": 35}, "structure": {"cell": {"a": 3.9, "c": 7.643}, "sites": [["Pd", "2a", 0, 0, 0], ["Pd", "4d", 0, 0.5, 0.25], ["Zn", "2b", 0, 0, 0.5]], "relaxed_in": "r²SCAN", "starting_structure": "a calculated one from the Materials Project"}, "ground_state": {"method": "r²SCAN", "program": "dft", "energy_above_hull_meV_per_atom": 24, "magnetic_order": "none"}, "notes_on_the_results": {"notes": ["The free electrons' plasma energy is 4.43 eV (4.6 across c and 3.9 along c). The plasmon is given for light polarised across c, where the crystal conducts best. That polarisation's ε₁ first rises through zero at 7.30 eV, but with an ε₂ of 2.8 that is too damped to count as a plasmon. With such a loss a zero counts only if its width is under a fifth of its energy, and this one's width is 4.63 eV. That polarisation has no plasmon up to 24 eV.", "For light polarised across c, the ε₂ of the transitions between bands is already over 1 at 0.3 eV, the lowest energy that is looked at, so no onset is given.", "At 633 nm, depending on the polarisation, it reflects 65% across c and 60% along c, a contrast of 5 points.", "The absorption of a small sphere of it in water has no strong, clear peak between 0.5 and 5 eV, but rises to 92 μm² per μm³ by 5 eV. The sphere's plasmon needs ε₁ near −3.5 and a small ε₂.", "From 1.11 eV to 1.90 eV, ε₁ is negative for one polarisation and positive for another, and that is the widest of several such stretches. But to count as hyperbolic it has to be larger in size than ε₂ in both, and no such range is 0.05 eV wide. Within that stretch it comes nearest at 1.67 eV, where ε is −7.6 + 27i across c and 7.4 + 27i along c."]}, "run_times": {"this_property": ["r²SCAN single point with independent-particle optics (4 atoms, 1,024 k-points, 68 bands, k·p interpolation between the k-points): 50 s on 4 vCPUs (AMD EPYC)."]}}